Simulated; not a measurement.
{"material": "amorphous GeO₂", "defect": "F in place of O", "method": "These results are calculated by density functional theory, in the hybrid HSE06 unless a key names another functional. The film is modelled by 6 periodic cells, with no surface, which were chosen from 11 for a low energy and a wide gap. First the learned potential PET-MAD-S 1.6 quenched them from the melt at about 60 K/ps, with springs to keep hot anions from pairing. r²SCAN then aged each by keeping whichever of over 100 local disturbances lowered it, and r²SCAN+rVV10 relaxed it to zero stress. Plain r²SCAN then relaxed its atoms once more. Each site is a random O atom of a cell. The film only relaxes about the defect, and isn't melted or annealed with it, so an impurity that was there during growth may be bonded otherwise. Our plane-wave PAW DFT code relaxed each charge at fixed volume and spin, first in r²SCAN (500 eV) from distorted starts and from the neighbouring charges' structures, and then in HSE06 (450 eV) from the best of those, at the k-point (¼, ¼, ¼), with Γ too for the band edges. Spin–orbit coupling and zero-point motion are left out. Charged cells have Kumagai and Oba's correction, and vertical levels that of Gake et al., both in our own code, with the film's dielectric constants from perturbation theory in r²SCAN, at Γ in one to three of its cells.", "known_error": "In our tests, mostly on vacancies, H and main-group guests in oxides and nitrides, a site's thermodynamic level in HSE06 moved by 0.05 eV in VASP at the same structures (root mean square), by 0.2 in a cell four times as large, and by 0.2 with 60% more starts, which moved a mean of six sites by 0.1. Most hardly moved, and a few by 1 eV or more. Those starts moved HSE06's vertical levels by 0.4 eV, and formation energies in both HSE06 and r²SCAN by 0.2, apart from two sites in Si₃N₄. Where we compared them, HSE06's gaps of such cells lay from about 1.5 eV under measured ones (SiO₂ and AlN) to about 1 over (Nb₂O₅), so whether a level near an edge is in a real film's gap isn't settled.", "check_against_measurements": "In HSE06, eleven vertical levels in amorphous oxides were 0.9 eV from measured absorption, photoemission and detrapping energies (root mean square), which misses our bar of 0.6, though an absorption also has the attraction that these leave out. The error in a change was 1.2 eV, against 2.1 for predicting none. HSE06's thermodynamic levels in two silicate glasses failed against redox potentials in melts: under 80% of pairs were in order, and changes were worse than predicting none. A melt compensates each charge and these cells don't, and the errors follow the defect's charge, by about 1 eV for each unit.", "definitions": "A level is the Fermi level at which two relaxed charges are equal in energy, whatever barrier lies between them. A vertical level keeps the atoms of its first charge, and has no attraction between electron and hole. Each method's edges are its own highest filled and lowest empty levels of the same cell with nothing added. They can be tail states, and they and the film's own traps can lie on the miscoordinated atoms that a fast quench leaves. U is the level at which a charge gains an electron less that at which it loses one. It is given only at sites where every carrier is on or beside the defect, so its mean needn't be the difference of the mean levels. A carrier counts as spread if under about half of it lies in a sphere of 15 atoms' volume. So small a cell can't hold a shallow, hydrogen-like state. A state with no unpaired electron is spin-restricted. Each method has its own state of each charge, which is the lowest that it found, except that one with a spread carrier has to be 0.7 eV lower to count, and one with a carrier trapped elsewhere 0.5 eV. Charges that weren't tried can be lower, as the film itself can trap further carriers. A bond is any contact within 0.45 Å of the covalent radii's sum that no third atom bridges at over 80°. Formation energies have the Fermi level at the method's own valence edge, and exchange atoms with F₂ molecules and O₂ molecules. They leave out what the glass itself gained, where undoing the defect shows a gain. An atom's spin or share is that in its Voronoi cell.", "charges_tried": ["+1", "0", "−1"], "site": "3 of 6", "place_angstrom": [7.99, 11.25, 2.85], "bonds_of_the_O_that_was_there_in_r2scan": "Ge at 1.72, Ge at 1.73 Å", "the_host_cells_atoms_by_number_of_bonds_in_r2scan": {"Ge": {"4": 36}, "O": {"2": 72}}, "structure_before_relaxing_made_from_the_r2scan_host": {"lattice_angstrom": [[11.871, 0.337, -0.143], [0.337, 11.503, -0.163], [-0.143, -0.163, 11.832]], "positions_angstrom": {"Ge1": [6.49, 5.72, 2.57], "Ge2": [10.63, 5.95, 10.09], "Ge3": [8.64, 4.11, 6.23], "Ge4": [8.66, 0.97, 2.35], "Ge5": [1.53, 6.76, 9.7], "Ge6": [4.38, 7.47, 6.93], "Ge7": [0.75, 2.35, 8.6], "Ge8": [7.07, 1.89, 9.2], "Ge9": [2.0, 2.02, 1.75], "Ge10": [11.28, 3.76, 1.53], "Ge11": [10.43, 9.79, 6.23], "Ge12": [10.94, 9.11, 3.03], "Ge13": [4.74, 0.14, 9.96], "Ge14": [5.95, 2.52, 6.36], "Ge15": [2.96, 2.74, 10.77], "Ge16": [10.2, 1.43, 7.1], "Ge17": [7.87, 9.61, 2.32], "Ge18": [10.35, 2.69, 4.35], "Ge19": [2.46, -0.08, 8.07], "Ge20": [8.98, 5.79, 0.71], "Ge21": [9.36, 3.16, 10.89], "Ge22": [9.09, 7.11, 7.65], "Ge23": [11.99, 11.28, 1.02], "Ge24": [6.32, 7.17, 9.45], "Ge25": [1.17, 9.81, 10.39], "Ge26": [5.7, 9.36, 11.66], "Ge27": [5.48, 4.32, 10.56], "Ge28": [6.53, 2.87, 1.51], "Ge29": [1.08, 4.96, 7.02], "Ge30": [4.41, 2.28, 3.77], "Ge31": [5.75, 7.99, 4.33], "Ge32": [1.73, 9.08, 6.42], "Ge33": [0.99, 6.77, 4.46], "Ge34": [3.48, 6.62, 2.73], "Ge35": [3.84, 4.47, 5.81], "Ge36": [3.2, 8.12, 0.17], "O37": [11.49, 7.48, 3.33], "O38": [11.06, 1.67, 5.58], "O39": [2.1, 1.61, 7.77], "O40": [6.76, 9.13, 3.55], "O41": [5.52, 8.43, 6.01], "O42": [2.46, 7.19, 1.43], "O43": [9.08, 2.77, 7.31], "O44": [4.82, 8.44, 0.72], "O45": [2.28, 10.72, 6.39], "O46": [10.09, 0.27, 1.73], "O47": [4.38, 3.99, 4.21], "O48": [9.88, 4.24, 5.01], "O49": [7.93, 7.46, 8.9], "O50": [0.08, 3.75, 7.76], "O51": [7.67, 6.58, 1.54], "O52": [3.05, 7.05, 10.5], "O53": [8.33, 4.36, -0.11], "O54": [6.54, 6.42, 4.16], "O55": [0.44, 5.8, 10.69], "O56": [4.79, 3.66, 7.03], "O57": [0.74, 8.33, 9.57], "O58": [7.11, 3.57, 5.57], "O59": [8.68, 1.9, 9.9], "O60": [10.59, 2.71, 0.29], "O61": [4.82, 10.84, 11.33], "O62": [4.43, 10.92, 8.32], "O63": [7.86, 1.84, 1.06], "O64": [2.23, 5.81, 3.68], "O65": [4.19, 7.98, 3.56], "O66": [1.06, 0.57, 1.58], "O67": [0.29, 6.03, 5.89], "O68": [5.19, 6.67, 8.23], "O69": [9.32, 8.48, 6.59], "O70": [6.66, 1.46, 7.54], "O71": [6.44, 0.49, 10.02], "O72": [2.78, 1.84, 3.31], "O73": [0.3, 9.51, 2.17], "O74": [10.33, 5.21, 1.71], "O75": [7.35, 9.62, 0.65], "O76": [1.84, 11.0, 9.33], "O77": [2.95, 8.32, 7.47], "O78": [11.46, 2.91, 3.05], "O79": [10.56, 6.72, 8.52], "O80": [6.13, 5.95, 10.69], "O81": [3.72, 4.3, 10.41], "O82": [9.85, 11.31, 6.92], "O83": [3.98, 1.7, 9.82], "O84": [1.92, 5.91, 8.23], "O85": [11.67, 10.81, 11.13], "O86": [1.7, 8.34, 4.85], "O87": [10.59, 10.02, 4.5], "O88": [3.21, 2.17, 0.51], "O89": [3.9, 6.21, 5.83], "O90": [6.46, 3.53, 9.34], "O91": [1.13, 3.53, 1.41], "O92": [9.57, 6.65, 11.31], "O93": [11.98, 9.39, 6.93], "O94": [5.69, 3.48, 0.15], "O95": [11.3, 1.53, 8.46], "O96": [8.88, 1.99, 3.73], "O97": [5.07, 1.51, 5.2], "O98": [4.82, 5.72, 2.0], "O99": [5.89, 8.75, 10.04], "O100": [9.41, 8.8, 2.23], "O101": [2.19, 4.01, 6.08], "O102": [1.3, 2.78, 10.2], "O103": [5.44, 1.89, 2.43], "O104": [2.25, 9.48, 11.74], "O105": [10.28, 4.25, 9.87], "O106": [7.13, 4.12, 2.59], "O107": [8.41, 5.7, 6.88], "F108": [7.99, 11.25, 2.85]}}, "gap_in_hse06_ev": 5.15, "gap_in_r2scan_ev": 3.84, "levels": [{"charges": "+1/0", "above_valence_edge_in_hse06_ev": 4.76, "below_conduction_edge_in_hse06_ev": 0.39, "above_valence_edge_in_r2scan_ev": 3.73, "notes_on_hse06": ["Here the spin changes on the atoms beside the F, and hardly on the F itself."]}, {"charges": "0/−1", "above_valence_edge_in_hse06_ev": 3.76, "below_conduction_edge_in_hse06_ev": 1.39, "above_valence_edge_in_r2scan_ev": 2.86, "notes_on_hse06": ["Here the spin changes on the atoms beside the F, and hardly on the F itself."]}, {"charges": "+1/−1", "above_valence_edge_in_hse06_ev": 4.26, "below_conduction_edge_in_hse06_ev": 0.89, "above_valence_edge_in_r2scan_ev": 3.3}], "vertical_levels": [{"from_charge": "0", "to_charge": "+1", "above_valence_edge_in_hse06_ev": 2.5, "below_conduction_edge_in_hse06_ev": 2.65}], "u_by_charge_in_hse06_ev": {"0": -1.0}, "states_in_hse06": [{"charge": "+1", "unpaired_electrons": 0, "lowest_of_the_charges_tried_at_fermi_levels": "below 4.26 eV", "formation_energy_in_hse06_ev": -3.71, "formation_energy_in_r2scan_ev": -2.8, "correction_included_in_hse06_ev": 0.28, "bonds_of_the_added_F": "Ge at 1.75 Å", "unpaired_electrons_tried_in_either_method": [0], "starts": {"HSE06": 1, "r²SCAN": 11}, "largest_force_ev_per_angstrom": 0.01, "relaxed_positions_of_atoms_that_moved_over_0.15_angstrom": {"Ge4": [9.08, 1.46, 1.75], "Ge10": [11.29, 3.87, 1.65], "Ge17": [7.88, 9.78, 2.33], "Ge21": [9.25, 3.19, 10.99], "Ge23": [11.94, 11.17, 0.91], "Ge31": [5.8, 8.18, 4.31], "O38": [10.94, 1.59, 5.51], "O40": [6.74, 9.45, 3.59], "O46": [9.91, 0.04, 1.35], "O54": [6.65, 6.66, 4.09], "O58": [7.14, 3.41, 5.53], "O60": [10.2, 2.69, 0.7], "O63": [7.65, 1.88, 0.9], "O66": [0.77, 0.64, 1.68], "O75": [7.3, 9.88, 0.71], "O78": [11.64, 3.23, 3.23], "O79": [10.54, 6.5, 8.53], "O88": [3.12, 2.03, 0.44], "O89": [4.04, 6.24, 5.76], "O91": [1.03, 3.43, 1.21], "O94": [5.54, 3.62, 0.28], "O96": [9.14, 2.12, 3.33], "O105": [10.49, 4.16, 10.28], "F108": [8.19, 11.45, 2.73]}}, {"charge": "0", "unpaired_electrons": 1, "carriers": "on or beside the defect", "formation_energy_in_hse06_ev": 1.05, "formation_energy_in_r2scan_ev": 0.93, "bonds_of_the_added_F": "Ge at 1.72 Å", "atoms_with_most_spin": [{"atom": "Ge17", "spin": 0.42, "from_the_added_atom_angstrom": 2.2, "bonds": "O at 1.77, O at 1.82, O at 1.84 Å"}, {"atom": "O40", "spin": 0.2, "from_the_added_atom_angstrom": 2.4, "bonds": "Ge at 1.73, Ge at 1.84 Å"}, {"atom": "O75", "spin": 0.14, "from_the_added_atom_angstrom": 2.5, "bonds": "Ge at 1.72, Ge at 1.82 Å"}], "other_minima": [{"uncorrected_energy_over_this_in_hse06_ev": -0.5, "unpaired_electrons": 1, "carriers": "some trapped elsewhere in the film"}], "unpaired_electrons_tried_in_either_method": [1], "starts": {"HSE06": 2, "r²SCAN": 17}, "largest_force_ev_per_angstrom": 0.018, "relaxed_positions_of_atoms_that_moved_over_0.15_angstrom": {"Ge17": [7.67, 9.04, 2.22], "Ge31": [5.87, 8.12, 4.45], "Ge34": [3.56, 6.75, 2.81], "O40": [6.94, 9.35, 3.88], "O42": [2.55, 7.31, 1.52], "O54": [6.65, 6.55, 4.2], "O61": [4.73, 10.83, 11.21], "O65": [4.32, 8.09, 3.64], "O75": [7.28, 9.96, 0.7], "O78": [11.38, 2.77, 3.0], "O96": [8.89, 1.79, 3.8], "O100": [9.43, 8.93, 2.12]}}, {"charge": "−1", "unpaired_electrons": 0, "carriers": "on or beside the defect", "lowest_of_the_charges_tried_at_fermi_levels": "above 4.26 eV", "formation_energy_in_hse06_ev": 4.81, "formation_energy_in_r2scan_ev": 3.79, "correction_included_in_hse06_ev": 0.27, "bonds_of_the_added_F": "Ge at 1.70 Å", "shortest_new_or_shortened_unbridged_contacts_between_the_films_cations": ["Ge4–Ge10 at 2.43 Å"], "other_minima": [{"uncorrected_energy_over_this_in_hse06_ev": -0.38, "unpaired_electrons": 0, "carriers": "some trapped elsewhere in the film"}], "unpaired_electrons_tried_in_either_method": [0, 2], "starts": {"HSE06": 2, "r²SCAN": 25}, "largest_force_ev_per_angstrom": 0.028, "relaxed_positions_of_atoms_that_moved_over_0.15_angstrom": {"Ge4": [9.46, 1.82, 2.05], "Ge10": [11.11, 3.54, 1.58], "Ge17": [7.85, 9.84, 2.42], "Ge18": [10.61, 2.78, 4.51], "Ge21": [9.39, 3.25, 10.65], "O38": [11.22, 1.76, 5.8], "O40": [6.67, 9.38, 3.61], "O46": [9.97, 0.19, 1.61], "O54": [6.65, 6.59, 4.08], "O60": [10.86, 2.96, -0.21], "O66": [0.96, 0.5, 1.68], "O75": [7.26, 9.91, 0.8], "O78": [11.77, 3.27, 3.36], "O79": [10.53, 6.9, 8.48], "O91": [0.98, 3.37, 1.37], "O95": [11.25, 1.63, 8.59], "O96": [9.28, 1.87, 3.82], "O99": [6.01, 8.75, 10.15], "O100": [9.29, 8.91, 2.37], "O105": [9.94, 4.47, 9.52], "F108": [8.09, 11.42, 3.0]}}]}